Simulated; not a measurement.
{"formula": "(NH4)2Ni(SO4)2·6H2O", "space_group": "P2_1/c", "property": "effective masses", "method": {"name": "r²SCAN+U+rVV10 without spin–orbit coupling or phonons, as the bare bands' conductivity masses, averaged over each edge's carriers at 300 K", "program": "The DFT code and BoltzTraP2 26.3.1"}, "notes": ["A carrier's mass is the harmonic mean over directions.", "The distance to the next band is the least at one k-point, among the states within 0.1 eV of the edge.", "A density-of-states mass is that of one band with both spins which would hold as many carriers.", "The moments are held in their order, which a real crystal may have lost at 300 K. Another order, even of nearly the same energy, can halve or double a heavy mass.", "Values are capped at 50 mₑ. A heavier mass is only rough, and the interpolation's noise can make it far too light.", "These masses can depend strongly on the U, and with the same U two codes differed by a quarter in one of our tests. Real carriers in such a crystal may hop as small polarons, which are left out.", "Coordinates of k are in the reciprocal axes of the conventional cell.", "The remaining notes are on the crystal's structure and ground state.", "In our tests on oxides of divalent Mn or Ni, the gap in r²SCAN with a U was mostly too narrow, by up to 1.8 eV.", "r²SCAN+U+rVV10 can choose the wrong magnetic order, or give one to a crystal that really has none."], "caution": "Some of these results are doubtful; see the notes after them.", "values": {"electron_mass_mₑ": 45, "electron_masses_by_direction_mₑ": {"along b": 26, "along c": 42, "normal to the bc plane": "over 50"}, "electron_density_of_states_mass_mₑ": 12, "effective_density_of_conduction_states_at_300_K_per_cm3": 1.1e+21, "conduction_bottom_at": "Γ", "distance_to_the_next_conduction_band_of_its_spin_eV": 0.0, "distance_to_the_conduction_bottom_of_the_other_spin_eV": 0.3, "hole_mass_mₑ": 13, "hole_masses_by_direction_mₑ": {"at 19° from [10−1]": 6.7, "at 3° from [101]": 13, "along b": "over 50"}, "hole_density_of_states_mass_mₑ": 6.6, "effective_density_of_valence_states_at_300_K_per_cm3": 4.2e+20, "valence_top_at": "zone-boundary point k = (0.5, 0, 0)", "distance_to_the_next_valence_band_of_its_spin_eV": 0.0, "distance_to_the_valence_top_of_the_other_spin_eV": 0.34}, "structure": {"cell": {"a": 6.224, "b": 12.199, "c": 8.986, "beta": 107.29}, "sites": [["N", "4e", 0.356, 0.1602, 0.6447], ["H", "4e", 0, 0.1877, 0.8616], ["H", "4e", 0.0558, 0.5958, 0.7667], ["H", "4e", 0.0908, 0.1185, 0.2578], ["H", "4e", 0.1924, 0.1703, 0.5767], ["H", "4e", 0.3167, 0.0868, 0.2216], ["H", "4e", 0.3213, 0.6456, 0.5252], ["H", "4e", 0.3416, 0.5546, 0.4097], ["H", "4e", 0.3803, 0.079, 0.6783], ["H", "4e", 0.392, 0.2095, 0.7413], ["H", "4e", 0.4576, 0.1811, 0.5768], ["Ni", "2a", 0, 0, 0], ["S", "4e", 0.2644, 0.629, 0.0848], ["O", "4e", 0.0402, 0.1131, 0.8396], ["O", "4e", 0.0549, 0.6743, 0.1082], ["O", "4e", 0.1597, 0.109, 0.174], ["O", "4e", 0.2137, 0.559, 0.946], ["O", "4e", 0.3037, 0.5664, 0.5067], ["O", "4e", 0.3884, 0.5641, 0.2242], ["O", "4e", 0.4117, 0.722, 0.0684]], "relaxed_in": "r²SCAN+U+rVV10 (U = 2.4 eV on Ni)", "starting_structure": "a measured one from the Crystallography Open Database"}, "ground_state": {"method": "r²SCAN+U+rVV10", "program": "dft", "energy_above_hull_meV_per_atom": 0, "magnetic_order": "ferromagnetic", "kind_of_order_is_decided_in_this_method": false}, "notes_on_the_results": {"notes": ["Electrons, whose edge lies at Γ: 25.9 mₑ along b, 42.4 along c and 220 normal to the bc plane, with a harmonic mean of 45.0. Their density-of-states mass, that of one band with both spins which would hold as many carriers as all their valleys do, is 12.3 mₑ. At the edge's own wavevector, the next band of its spin lies 0.06 eV higher. Among the states within 0.1 eV of the edge, that vertical distance falls to zero. The other spin's edge lies about 0.30 eV higher.", "Holes, whose edge lies at the zone-boundary point k = (0.5, 0, 0): 6.69 mₑ at 19° from [10−1], 13.4 at 3° from [101] and 83 along b, with a harmonic mean of 12.7. Their density-of-states mass, that of one band with both spins which would hold as many carriers as all their valleys do, is 6.58 mₑ. At the edge's own wavevector, the next band of its spin lies 0.01 eV lower. Among the states within 0.1 eV of the edge, that vertical distance falls to zero. The other spin's edge lies about 0.34 eV lower.", "The remaining notes are on the crystal's structure and ground state.", "The magnetic order is undecided, since the lowest states are too close to rank with confidence."], "on_the_method": {"known_error": "We have no test on magnets or on crystals of molecules or on bands as narrow as its electrons' and holes', whose masses depend strongly on the functional and the U, and whose real carriers often hop as small polarons."}}, "run_times": {"this_property": ["r²SCAN+U+rVV10 single point with band energies, 5 runs (78 atoms, 72 k-points, spin-polarised): from 49 s (bands at 1 k-point) to 4.3 min (bands at 164 k-points) on 16 vCPUs, summing to 13 min.", "BoltzTraP2, band interpolation and Boltzmann transport (78 atoms, 22 bands, 160 irreducible k-points): 4 s on 4 vCPUs (Intel Xeon).", "Together these used 3.4 vCPU-hours."]}}